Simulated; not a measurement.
{"formula": "CaScNi4", "space_group": "F-43m", "property": "electric field gradients and quadrupole couplings", "method": {"name": "r²SCAN", "program": "our DFT code", "known_error": "In our tests on 74 crystals, 83 quadrupole couplings of various elements lay typically 10% from the measured ones, and within 25% four times in five, though small ones can be far off."}, "notes": ["The gradients are for atoms at rest. Vzz is the tensor's principal value of largest size. A coupling is the size of eQVzz/h, for the isotope's tabulated quadrupole moment Q (Stone, IAEA, INDC(NDS)-0833, 2021).", "The gradient at Ni is less sure than the known error says. In our repeats of gradients over 0.3 × 10²¹ V/m² that passed our other checks, our DFT code's and VASP's sizes differed by over a quarter at 17 of 48 sites of Ni and 12 of 44 of Ir, against 4% of all others."], "structure": {"cell": {"a": 6.974}, "sites": [["Ca", "4a", 0, 0, 0], ["Sc", "4c", 0.25, 0.25, 0.25], ["Ni", "16e", 0.6245, 0.6245, 0.6245]], "relaxed_in": "r²SCAN", "starting_structure": "a calculated one from the Alexandria database"}, "values": {"sites": {"Ca": {"Vzz_1e21_V_per_m2": 0.0}, "Sc": {"Vzz_1e21_V_per_m2": 0.0}, "Ni": {"Vzz_1e21_V_per_m2": -3.25, "asymmetry": 0.0, "Vzz_axis": "along ⟨111⟩", "isotope": "61Ni", "quadrupole_coupling_size_MHz": 12.7, "highest_NQR_line_MHz": 6.36}}}, "ground_state": {"method": "r²SCAN", "program": "our DFT code", "energy_above_hull_meV_per_atom": 44, "magnetic_order": "none"}, "notes_on_the_results": {"notes": ["Among the atoms of Ni, Vzz lies along 4 different directions.", "By Löwdin's projections, Ni's d orbitals hold 8.88 electrons, and dxy + dx²−y² − (dxz + dyz)/2 − dz² is +0.08, with z along the axis of Vzz. These counts move charge from anions to cations, so they compare only between sites with like neighbours, and to about 0.03 electron. A positive imbalance makes Vzz more positive, but uneven p orbitals, which aren't counted, often outweigh it."]}, "run_times": {"this_property": ["Our DFT code, r²SCAN single point with electric field gradients, 2 runs (6 atoms): 17 s (13×13×13 k-mesh) and 28 s (17×17×17 k-mesh) on 4 vCPUs (AMD EPYC).", "Our DFT code, r²SCAN single point (6 atoms, 1,024 k-points): 11 s on 4 vCPUs (AMD EPYC).", "Together these used 3.7 vCPU-minutes."]}}